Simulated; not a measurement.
{"formula": "MnNb4S8", "space_group": "P6_3/mmc", "property": "electric field gradients and quadrupole couplings", "method": {"name": "r²SCAN", "program": "dft", "known_error": "In our tests on 74 crystals, none a known magnet or with a U, 83 quadrupole couplings lay typically 10% from the measured ones, but small ones can be far off, and in four salts with nearly degenerate d orbitals Fe's Mössbauer splittings were mostly 1.6 to 3 times too large."}, "notes": ["The gradients are for atoms at rest. Vzz is the tensor's principal value of largest size. A coupling is the size of eQVzz/h, for the isotope's tabulated quadrupole moment Q (Stone, IAEA, INDC(NDS)-0833, 2021). A site's number counts its element's sites in the structure's order.", "The gradients are those of the magnetic state, whose order, uneven filling of the orbitals or slight distortion can give a site a gradient or an asymmetry that the structure's symmetry forbids. Where it makes a site's atoms differ, the largest is given. An NQR line leaves out the hyperfine field of that order, which would split it.", "The remaining notes are on the crystal's structure and ground state.", "Without a U, r²SCAN can turn an insulating sulfide or selenide with moments into a metal, as r²SCAN did GaV₄S₈ in our tests, though most such metals had no gap in HSE06 either.", "r²SCAN can give a metal moments that are too large, or that the real one lacks, and can choose the wrong order."], "caution": "Some of these results are doubtful; see the notes after them.", "structure": {"cell": {"a": 6.714, "c": 12.489}, "sites": [["Mn", "2a", 0, 0, 0], ["Nb", "2b", 0, 0, 0.25], ["Nb", "6h", 0.5064, 1.0128, 0.25], ["S", "4f", "1/3", "2/3", 0.6224], ["S", "12k", 0.168, 0.336, 0.1262]], "relaxed_in": "r²SCAN", "starting_structure": "a measured one from the Crystallography Open Database"}, "values": {"sites": {"Mn": {"Vzz_1e21_V_per_m2": -2.23, "asymmetry": 0.0, "isotope": "55Mn", "quadrupole_coupling_size_MHz": 17.8, "highest_NQR_line_MHz": 5.33}, "Nb1": {"Vzz_1e21_V_per_m2": -3.34, "asymmetry": 0.0, "Vzz_axis": "along c", "isotope": "93Nb", "quadrupole_coupling_size_MHz": 25.9, "highest_NQR_line_MHz": 4.31}, "Nb2": {"Vzz_1e21_V_per_m2": -4.73, "asymmetry": 0.45, "Vzz_axis": "along c", "isotope": "93Nb", "quadrupole_coupling_size_MHz": 36.6, "highest_NQR_line_MHz": 6.0}, "S1": {"Vzz_1e21_V_per_m2": -2.59, "asymmetry": 0.0, "isotope": "33S", "quadrupole_coupling_size_MHz": 4.34, "highest_NQR_line_MHz": 2.17}, "S2": {"Vzz_1e21_V_per_m2": 2.8, "asymmetry": 0.99, "isotope": "33S", "quadrupole_coupling_size_MHz": 4.71, "highest_NQR_line_MHz": 2.71}}}, "ground_state": {"method": "r²SCAN", "program": "dft", "energy_above_hull_meV_per_atom": 0, "magnetic_order": "ferromagnetic"}, "notes_on_the_results": {"notes": ["By Löwdin's projections, Nb1's d orbitals hold 4.13 electrons, and dxy + dx²−y² − (dxz + dyz)/2 − dz² is +0.03, with z along the axis of Vzz; Nb2's d orbitals hold 4.11 electrons, and dxy + dx²−y² − (dxz + dyz)/2 − dz² is +0.04, with z along the axis of Vzz. These counts move charge from anions to cations, so they compare only between sites with like neighbours, and to about 0.03 electron. A positive imbalance makes Vzz more positive, but uneven p orbitals, which aren't counted, often outweigh it.", "At Mn, S1 and S2, a coarser mesh of k-points may change the gradient by up to a quarter, or by 0.04 × 10²¹ V/m² where it is small.", "Where the asymmetry is near 1, Vzz's sign and axis say little."]}, "run_times": {"this_property": ["r²SCAN single point with electric field gradients, 2 runs (26 atoms, spin-polarised): 37 s (144 k-points) and 45 s (320 k-points) on 16 vCPUs (AMD EPYC).", "r²SCAN single point (26 atoms, 256 k-points, spin-polarised): 53 s on 16 vCPUs (AMD EPYC).", "Together these used 36 vCPU-minutes."]}}